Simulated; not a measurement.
{"formula": "NiMnSe3", "space_group": "R-3", "property": "Bader charges", "method": {"name": "r²SCAN, with Bader's analysis of the density", "program": "our DFT code", "known_error": "In our tests on over 100 crystals, our DFT code's and VASP's mean charges of an element differed by 0.01 e in the median, and by about 0.3 e at most, in perchlorates, where our DFT code's match a calculation with all the electrons."}, "notes": ["A Bader charge is not an oxidation state: in a salt it's usually smaller, and in an alloy it also counts how the atoms share the space.", "Our own script averages the atoms' charges, and gives any maximum of the density on a bond between two like atoms of a non-metal or metalloid to those atoms.", "Electrons between the atoms, as in an electride, count as an atom's unless the density has a maximum there.", "The remaining notes are on the crystal's structure and ground state.", "Without a U, r²SCAN can turn an insulating sulfide or selenide with moments into a metal, as r²SCAN did GaV₄S₈ in our tests, though most such metals had no gap in HSE06 either.", "r²SCAN can give a metal moments that are too large, or that the real one lacks, and can choose the wrong order."], "caution": "The crystal's structure or ground state is in some doubt; see the notes after the results.", "values": {"mean_charges_e": {"Ni": 0.63, "Mn": 1.14, "Se": -0.59}, "mean_basin_volumes_Å3": {"Ni": 11.2, "Mn": 10.7, "Se": 24.4}}, "structure": {"cell": {"a": 6.288, "c": 16.64}, "sites": [["Ni", "6c", 0, 0, 0.1539], ["Mn", "6c", 0, 0, 0.3432], ["Se", "18f", 0.0014, 0.3128, 0.7518]], "relaxed_in": "r²SCAN", "starting_structure": "a calculated one from the Alexandria database"}, "ground_state": {"method": "r²SCAN", "program": "our DFT code", "energy_above_hull_meV_per_atom": 82, "magnetic_order": "ferrimagnetic", "kind_of_order_is_decided_in_this_method": false}, "notes_on_the_results": {"notes": ["The remaining notes are on the crystal's structure and ground state.", "The magnetic order is undecided, since the lowest states are too close to rank with confidence.", "In its magnetic order, a distortion shifts atoms by up to 0.03 Å, which is averaged out in the structure that is given."]}, "run_times": {"this_property": ["Our DFT code, r²SCAN single point with Bader charges (10 atoms, 8×8×8 k-mesh, spin-polarised): 70 s on 16 vCPUs (AMD EPYC)."]}}